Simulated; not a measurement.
{"formula": "MgZn3S4", "space_group": "Pm", "property": "surface energy and band edges", "of": {"face": "(0 1 0)", "terminations": ["Zn2S2, with MgZnS2 at 1.93 Å beneath it as cut", "MgZnS2, with Zn2S2 at 1.93 Å beneath it as cut"]}, "method": {"name": "r²SCAN on a slab, with HSE06 for the band edges that are marked so", "program": "dft", "known_error": "In our tests on ten faces, ionisation energies were on average 0.4 eV off in HSE06 and 0.8 in r²SCAN, and up to 1.1 and 1.7 too low (MgO), and seven faces' affinities 0.3 and 0.4 eV off on average, and up to 0.9 and 1.2; the surface energy is untested."}, "notes": ["The cut breaks 7.1 Zn–S (2.34 to 2.36 Å) and 2.4 Mg–S (2.41 Å) bonds per nm², for the two new faces together.", "The slab's two sides differ, so its energy and stress are their means, and any pair of numbers is in the order of the terminations.", "The slab is bare and stoichiometric. A learned potential (PET-OMat) chose its cut and starting positions, from which r²SCAN relaxed it, with its middle held. A reconstruction may have been missed.", "The remaining notes are on the crystal's structure and ground state.", "The gap in r²SCAN is typically 20 to 30% too narrow, by our tests."], "structure": {"cell": {"a": 6.308, "b": 3.856, "c": 6.694, "beta": 90.03}, "sites": [["Mg", "1a", 0, 0, 0], ["Zn", "1a", 0.4992, 0, 0.6632], ["Zn", "1b", 0.4993, 0.5, 0.17], ["Zn", "1b", 1, 0.5, 0.5004], ["S", "1a", 0.1276, 0, 0.6577], ["S", "1a", 0.6125, 0, 0.9988], ["S", "1b", 0.1301, 0.5, 0.1768], ["S", "1b", 0.6271, 0.5, 0.5006]], "relaxed_in": "r²SCAN", "starting_structure": "a calculated one from the Alexandria database", "slab": {"atoms": 40, "thickness_A": 19.3, "surface_cell": {"a": 6.31, "b": 6.69, "gamma": 90.0}}}, "values": {"mean_surface_energy_J_per_m2": 0.52, "ionisation_energy_eV": [6.6, 6.14], "electron_affinity_eV": [3.65, 3.2], "ionisation_energy_hse06_eV": [7.03, 6.59], "electron_affinity_hse06_eV": [3.45, 3.01], "mean_tensile_surface_stress_averaged_over_directions_N_per_m": 0.2, "outer_atoms_move_out_from_slab_middle_A": [{"Zn": -0.45, "S": {"least": 0.01, "greatest": 0.23}}, {"Mg": -0.24, "Zn": -0.49, "S": 0.1}]}, "ground_state": {"method": "r²SCAN", "program": "dft", "energy_above_hull_meV_per_atom": 19, "magnetic_order": "none"}, "run_times": {"this_property": ["The learned potential PET-OMat, first guess at the structure, which DFT may not use (8 atoms): 7 s on 4 vCPUs (AMD EPYC).", "The learned potential PET-OMat, screening and relaxations of candidate slabs, 3 runs (at most 128 atoms): from 31 s (1 face) to 2.3 min (13 faces) on 16 vCPUs, summing to 3.4 min.", "r²SCAN single point, 13 runs: from 8 s (8 atoms, 84 k-points) to 40 s (24 atoms, 24 k-points, cell with vacuum) on 4 vCPUs (AMD EPYC), summing to 4.8 min.", "r²SCAN single point, 6 runs (12 k-points, cell with vacuum): from 11 s (24 atoms) to 23 s (48 atoms) on 16 vCPUs, summing to 1.8 min.", "r²SCAN relaxation in a fixed cell, 8 runs (cell with vacuum): from 10 s (16 atoms, 15 k-points, 4 steps) to 26 s (48 atoms, 9 k-points, 5 steps) on 16 vCPUs (AMD EPYC), summing to 2.1 min.", "r²SCAN single point with band energies, 4 runs (cell with vacuum): from 20 s (24 atoms, 24 k-points, bands at 26 k-points) to 57 s (40 atoms, 12 k-points, bands at 20 k-points) on 16 vCPUs, summing to 2.8 min.", "r²SCAN single point with band energies, 2 runs (8 atoms, bands at 1 k-point): 8 s (54 k-points) and 8 s (48 k-points) on 4 vCPUs (AMD EPYC).", "HSE06 single point, 5 runs: from 10 s (8 atoms, 54 k-points) to 31 s (32 atoms, 4 k-points, cell with vacuum) on 16 vCPUs (AMD EPYC), summing to 2.0 min.", "Together these used 3.6 vCPU-hours.", "These runs were for 4 cuts of its faces together."]}}